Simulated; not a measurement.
{"formula": "La2Ni4Ge3P", "space_group": "P4mm", "property": "Bader charges", "method": {"name": "r²SCAN, with Bader's analysis of the density", "program": "our DFT code", "known_error": "In our tests on over 100 crystals, our DFT code's and VASP's mean charges of an element differed by 0.01 e in the median, and by about 0.3 e at most, in perchlorates, where our DFT code's match a calculation with all the electrons."}, "notes": ["Sites are numbered by element in the order of the structure's list, and are given only where an element's atoms differ by 0.05 e or more.", "A Bader charge is not an oxidation state: in a salt it's usually smaller, and in an alloy it also counts how the atoms share the space.", "Our own script averages the atoms' charges, and gives any maximum of the density on a bond between two like atoms of a non-metal or metalloid to those atoms.", "Electrons between the atoms, as in an electride, count as an atom's unless the density has a maximum there."], "values": {"mean_charges_e": {"La": 1.54, "Ni": -0.23, "Ge": -0.43, "P": -0.87}, "charges_of_unlike_sites_e": {"Ni1": -0.15, "Ni2": -0.31, "Ge1": -0.49, "Ge2": -0.45, "Ge3": -0.35}, "mean_basin_volumes_Å3": {"La": 20.6, "Ni": 13.5, "Ge": 18.3, "P": 18.4}}, "structure": {"cell": {"a": 4.126, "c": 9.895}, "sites": [["La", "1a", 0, 0, 0], ["La", "1b", 0.5, 0.5, 0.4907], ["Ni", "2c", 0.5, 0, 0.2358], ["Ni", "2c", 0.5, 0, 0.7472], ["Ge", "1a", 0, 0, 0.3586], ["Ge", "1a", 0, 0, 0.6296], ["Ge", "1b", 0.5, 0.5, 0.8615], ["P", "1b", 0.5, 0.5, 0.1344]], "relaxed_in": "r²SCAN", "starting_structure": "a calculated one from the Materials Project"}, "ground_state": {"method": "r²SCAN", "program": "our DFT code", "energy_above_hull_meV_per_atom": 16, "magnetic_order": "none"}, "run_times": {"this_property": ["Our DFT code, r²SCAN single point with Bader charges (10 atoms, 576 k-points): 52 s on 4 vCPUs (AMD EPYC)."]}}